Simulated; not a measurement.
{"formula": "Cu3SbSe3", "space_group": "Pnma", "property": "the band gap as a Kohn–Sham gap plus an explicit derivative discontinuity", "method": {"name": "the GLLB-SC potential, starting from the crystal as relaxed in r²SCAN", "program": "GPAW 26.7.0", "run_in": "GLLB-SC", "in_general": "Kuisma and colleagues' potential (2010) models exact exchange, and jumps when an electron is added. It runs self-consistently on the ground state's structure, in any antiferromagnetic order, without spin–orbit coupling. Against measured gaps (Tran and Blaha's list, 2017), at measured cells, ours err by 0.35 eV without bias for 29 common s–p semiconductors. They average 0.8 eV too high for 19 wide-gap insulators, and 0.9 too low for four copper(I) compounds. GPAW gives the levels and the discontinuity, and our own scripts find the band edges. Any check in JDFTx uses pseudopotentials from an atomic solver of our own, since it can't read GPAW's files."}, "structure": {"cell": {"a": 8.017, "b": 10.604, "c": 6.829}, "sites": [["Cu", "4c", 0.209, 0.25, 0.0532], ["Cu", "8d", 0.1034, 0.0508, 0.2269], ["Sb", "4c", 0.2472, 0.25, 0.6165], ["Se", "4c", 0.0089, 0.25, 0.3555], ["Se", "8d", 0.1576, 0.0598, 0.8449]], "relaxed_in": "r²SCAN", "starting_structure": "a measured one from the Crystallography Open Database"}, "values": {"band_gap_in_GLLB-SC_in_eV": 1.49, "excess_of_the_least_direct_gap_over_the_band_gap_in_GLLB-SC_in_eV": 0.12}, "notes_on_the_results": {"notes": ["Band gap in GLLB-SC, by GPAW, on the structure that r²SCAN gave: 1.49 eV, indirect, from Γ to a point near k = (0, 0.22, 0.25). At their nearest, the two edges' k-points lie 0.27 Å⁻¹ apart. The least direct gap is 1.61 eV, at a point near k = (0.18, 0, 0). Here k is in the reciprocal axes of the conventional cell.", "The Kohn–Sham levels lie 1.05 eV apart, and the derivative discontinuity raises the empty ones by 0.44 eV.", "Band gap in r²SCAN itself, by our DFT code in the ground state: 0.73 eV, indirect, from Γ to the zone-boundary point k = (0, 0.5, 0.5)."]}, "run_times": {"this_calculation": ["GPAW, GLLB-SC ground state and band-edge search (28 atoms, 36 k-points): 17 min on 16 vCPUs (Intel Xeon)."]}}